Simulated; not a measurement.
{"formula": "Mn(SO4)2", "space_group": "R3", "property": "band gap", "method": {"name": "HSE06, without phonons or spin–orbit coupling", "program": "dft", "known_error": "In our tests on 44 magnetic insulators of 3d metals, HSE06 missed the measured gap, mostly an edge of absorption, by 0.7 eV on average, and was usually too wide."}, "notes": ["The least direct gap is taken within one spin.", "HSE06's band edges were sought on its k-mesh, at points where the ground state's bands lie at or near their edges, and where its own levels pointed to a narrower gap. So a place that symmetry doesn't fix is usually taken from those bands, and is only rough.", "Coordinates of k are in the reciprocal axes of the conventional cell.", "The remaining notes are on the crystal's structure and ground state.", "r²SCAN+U can choose the wrong magnetic order, or give one to a crystal that really has none."], "caution": "The crystal's structure or ground state is in some doubt; see the notes after the results.", "structure": {"cell": {"a": 7.958, "c": 22.226}, "sites": [["Mn", "3a", 0, 0, 0], ["Mn", "3a", 0, 0, 0.2018], ["Mn", "3a", 0, 0, 0.4939], ["S", "9b", 0.0082, 0.2835, 0.0993], ["S", "9b", 0.0439, 0.6706, 0.2646], ["O", "9b", 0.0693, 0.2179, 0.1543], ["O", "9b", 0.0424, 0.8228, 0.5403], ["O", "9b", 0.0321, 0.1997, 0.4362], ["O", "9b", 0.0905, 0.229, 0.0459], ["O", "9b", 0.0765, 0.5258, 0.4284], ["O", "9b", 0.1731, 0.7335, 0.9143], ["O", "9b", 0.1913, 0.7755, 0.3075], ["O", "9b", 0.1951, 0.7508, 0.616]], "relaxed_in": "r²SCAN+U (U = 1.7 eV on Mn)", "starting_structure": "a calculated one from the Materials Project"}, "values": {"band_gap_eV": 1.97, "gap_type": "between opposite spins", "valence_top_at": "near k = (0, 0, 0.67)", "conduction_bottom_at": "zone-boundary point k = (0, 0.5, 1)", "least_direct_gap_eV": 2.05, "least_direct_gap_at": "zone-boundary point k = (0, 0.5, 1)", "sizes_of_the_largest_moments_within_atomic_spheres_μB": {"Mn": 2.79}}, "ground_state": {"method": "r²SCAN+U", "program": "dft", "energy_above_hull_meV_per_atom": 47, "band_gap_eV": 0.97, "magnetic_order": "ferromagnetic"}, "notes_on_the_results": {"notes": ["The valence top is in the minority spin, and the conduction bottom in the other.", "The remaining notes are on the crystal's structure and ground state.", "The crystal's relaxation moved far from the starting structure."]}, "run_times": {"this_property": ["HSE06 single point with band energies (33 atoms, 25 k-points, bands at 4 k-points, spin-polarised): 3.7 min on 16 vCPUs (Intel Xeon)."]}}